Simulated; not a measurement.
{"formula": "Ba2Ir2Sn2N", "space_group": "C2/m", "property": "Mössbauer parameters", "of": {"nucleus": "119Sn"}, "method": {"name": "r²SCAN", "program": "dft", "known_error": "In our tests its isomer shifts missed 27 measured ones by 0.12 mm/s on average, and its splittings were typically a quarter off, and too large for tin(II)."}, "notes": ["The parameters are for atoms at rest. Velocities are for the γ ray of 23.87 keV. The splitting has the sign of eQVzz, for the excited level's tabulated quadrupole moment Q of −132 mb (Stone, IAEA, INDC(NDS)-0833, 2021).", "The isomer shift is against CaSnO₃ or SnO₂, from the density at the nucleus by a straight line that is fitted to the measured shifts of 27 sites. How well it ranks similar crystals hasn't been tested.", "Spin–orbit coupling is left out, which can move the gradients at and beside Ir and Sn. In our tests it moved some heavy elements' by next to nothing, and Bi's in Bi₂Se₃ by over half.", "Where the asymmetry is near 1, the signs and Vzz's axis say little."], "structure": {"cell": {"a": 12.352, "b": 4.442, "c": 8.014, "beta": 124.89}, "sites": [["Ba", "4i", 0.4389, 0, 0.186], ["Ir", "4i", 0.1707, 0, 0.2296], ["Sn", "4i", 0.1936, 0, 0.5917], ["N", "2a", 0, 0, 0]], "relaxed_in": "r²SCAN", "starting_structure": "a calculated one from the Alexandria database"}, "values": {"sites": {"Sn": {"isomer_shift_mm_per_s": 1.87, "quadrupole_splitting_mm_per_s": 1.23, "Vzz_1e21_V_per_m2": -13.4, "asymmetry": 0.83, "Vzz_axis": "along b"}}}, "ground_state": {"method": "r²SCAN", "program": "dft", "energy_above_hull_meV_per_atom": 37, "magnetic_order": "none"}, "notes_on_the_results": {"notes": ["By Löwdin's projections, Sn's valence shell holds 1.43 s and 2.74 p electrons, of which the p orbital along the axis of Vzz holds 0.98 electrons, and the two across it 0.88 each on average. These counts move charge from anions to cations, so they compare only between sites with like neighbours, and to about 0.03 electron. In our tests an imbalance of under 0.2 electron followed the gradient poorly. In a few test crystals an s electron was worth about +3.6 mm/s of shift, and a p electron −0.4."]}, "run_times": {"this_property": ["r²SCAN single point with electric field gradients, 2 runs (7 atoms): 15 s (1,080 k-points) and 28 s (2,400 k-points) on 16 vCPUs (AMD EPYC).", "r²SCAN single point (7 atoms, 480 k-points): 33 s on 4 vCPUs (AMD EPYC).", "Together these used 14 vCPU-minutes."]}}